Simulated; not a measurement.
{"formula": "Ta6MnRu5", "space_group": "Immm", "property": "plasma frequency and Fermi velocity", "method": {"name": "r²SCAN", "program": "The DFT code and BoltzTraP2 26.3.1", "known_error": "In our tests on 28 metals, its plasma frequencies missed the measured ones by 13% in the median and were mostly too high, most of all in the magnets Fe and FeSn, at 1.7 and 2.6 times the measured."}, "notes": ["BoltzTraP2 interpolated the bands from 4725 irreducible k-points. The sums over the Fermi surface are at 300 K, without spin–orbit coupling. The plasma frequency is Drude's, unscreened. All electrons are taken to have one mean free path λ, which isn't calculated. Correlations that make electrons heavier are left out.", "These are the figures of the magnetic order that is given, and can change much with that order.", "The remaining notes are on the crystal's structure and ground state.", "r²SCAN can give a metal moments that are too large, or that the real one lacks, and can choose the wrong order."], "values": {"plasma_frequency_eV": 3.25, "rms_fermi_velocity_1e5_m_per_s": 3.14, "resistivity_times_mean_free_path_1e-16_ohm_m2": 15.8, "lowest_plasma_frequency_eV": 2.37, "highest_plasma_frequency_eV": 3.92, "resistivity_times_mean_free_path_along_best_axis_1e-16_ohm_m2": 10.9, "resistivity_times_mean_free_path_along_worst_axis_1e-16_ohm_m2": 29.4}, "structure": {"cell": {"a": 4.44, "b": 6.252, "c": 13.436}, "sites": [["Ta", "4g", 0, 0.2385, 0], ["Ta", "8l", 0, 0.2564, 0.3383], ["Mn", "2b", 0, 0.5, 0.5], ["Ru", "2c", 0.5, 0.5, 0], ["Ru", "4i", 0, 0, 0.1763], ["Ru", "4j", 0.5, 0, 0.3348]], "relaxed_in": "r²SCAN", "starting_structure": "a calculated one from the Alexandria database"}, "ground_state": {"method": "r²SCAN", "program": "dft", "energy_above_hull_meV_per_atom": 74, "magnetic_order": "antiferromagnetic"}, "notes_on_the_results": {"notes": ["The plasma frequency is 3.92 eV along b, 3.28 along a and 2.37 along c, with a root mean square of 3.25. On their own k-mesh, these sums have 0.64 states per eV and atom at the Fermi level.", "The resistivity times λ is 10.9 × 10⁻¹⁶ Ω m² along b, 15.5 along a and 29.4 along c, with a harmonic mean of 15.8."]}, "run_times": {"this_property": ["r²SCAN single point with band energies, 38 runs (24 atoms, 240 k-points, spin-polarised): from 68 s (bands at 293 k-points) to 5.8 min (bands at 224 k-points) on 16 vCPUs, summing to 80 min.", "BoltzTraP2, band interpolation and Boltzmann transport, 5 runs (24 atoms): from 5 s (36 bands, 115 irreducible k-points) to 41 s (36 bands, 1,760 irreducible k-points) on 4 vCPUs (AMD EPYC), summing to 71 s.", "BoltzTraP2, band interpolation and Boltzmann transport (24 atoms, 36 bands, 4,725 irreducible k-points): 85 s on 32 vCPUs (AMD EPYC).", "Together these used 22 vCPU-hours."]}}